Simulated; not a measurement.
{"formula": "C8H16Br2CuN8O2", "space_group": "P2_1/c", "property": "effective masses", "method": {"name": "r²SCAN+rVV10 without spin–orbit coupling or phonons, as the bare bands' conductivity masses, averaged over each edge's carriers at 300 K", "program": "The DFT code and BoltzTraP2 26.3.1"}, "notes": ["A carrier's mass is the harmonic mean over directions.", "The distance to the next band is the least at one k-point, among the states within 0.1 eV of the edge.", "A density-of-states mass is that of one band with both spins which would hold as many carriers.", "The moments are held in their order, which a real crystal may have lost at 300 K. Another order, even of nearly the same energy, can halve or double a heavy mass.", "Values are capped at 50 mₑ. A heavier mass is only rough, and the interpolation's noise can make it far too light.", "Coordinates of k are in the reciprocal axes of the conventional cell.", "The remaining notes are on the crystal's structure and ground state.", "Without a U, the gap in r²SCAN+rVV10 of a compound with moments on an open d shell can be several times too narrow.", "r²SCAN+rVV10 can choose the wrong magnetic order, or give one to a crystal that really has none."], "caution": "Some of these results are doubtful; see the notes after them.", "values": {"electron_mass_mₑ": "over 50", "electron_masses_by_direction_mₑ": {"at 3° from [101]": "over 50", "at 15° from [10−1]": "over 50", "along b": "over 50"}, "electron_density_of_states_mass_mₑ": 16, "effective_density_of_conduction_states_at_300_K_per_cm3": 1.6e+21, "conduction_bottom_at": "near k = (0.33, 0, 0.33)", "distance_to_the_next_conduction_band_of_its_spin_eV": 0.0, "distance_to_the_conduction_bottom_of_the_other_spin_eV": 2.02, "hole_mass_mₑ": 8.6, "hole_masses_by_direction_mₑ": {"normal to the bc plane": 5.8, "along c": 10, "along b": 13}, "hole_density_of_states_mass_mₑ": 3.3, "effective_density_of_valence_states_at_300_K_per_cm3": 1.5e+20, "valence_top_at": "Γ", "distance_to_the_next_valence_band_of_its_spin_eV": 0.0, "distance_to_the_valence_top_of_the_other_spin_eV": 0.33}, "structure": {"cell": {"a": 10.743, "b": 8.287, "c": 8.877, "beta": 105.77}, "sites": [["Cu", "2a", 0, 0, 0], ["C", "4e", 0.1375, 0.0128, 0.3431], ["C", "4e", 0.2135, 0.5435, 0.1323], ["C", "4e", 0.3321, 0.6503, 0.1747], ["C", "4e", 0.4872, 0.2194, 0.4118], ["O", "4e", 0.4022, 0.6192, 0.0648], ["N", "4e", 0.0142, 0.6945, 0.7794], ["N", "4e", 0.0587, 0.5621, 0.7227], ["N", "4e", 0.0622, 0.702, 0.9284], ["N", "4e", 0.139, 0.5717, 0.9708], ["H", "4e", 0.1514, 0.5677, 0.2083], ["H", "4e", 0.1887, 0.1243, 0.3417], ["H", "4e", 0.2392, 0.0842, 0.6403], ["H", "4e", 0.3044, 0.7217, 0.6716], ["H", "4e", 0.3883, 0.6201, 0.2944], ["H", "4e", 0.4183, 0.1955, 0.2977], ["H", "4e", 0.442, 0.1907, 0.5043], ["H", "4e", 0.4852, 0.6526, 0.5816], ["Br", "4e", 0.2226, 0.0857, 0.0165]], "relaxed_in": "r²SCAN+rVV10", "starting_structure": "a measured one from the Crystallography Open Database"}, "ground_state": {"method": "r²SCAN+rVV10", "program": "dft", "energy_above_hull_meV_per_atom": 323, "magnetic_order": "ferromagnetic", "kind_of_order_is_decided_in_this_method": false}, "notes_on_the_results": {"notes": ["Electrons, whose edge lies at a point near k = (0.33, 0, 0.33): 94 mₑ at 3° from [101], 270 at 15° from [10−1] and 460 along b, with a harmonic mean of 180. Their density-of-states mass, that of one band with both spins which would hold as many carriers as all their valleys do, is 15.8 mₑ. At the edge's own wavevector, the next band of its spin lies 0.01 eV higher. Among the states within 0.1 eV of the edge, that vertical distance falls to zero. The other spin's edge lies about 2.02 eV higher.", "HSE06 puts the conduction bottom at zone-boundary point k = (0.5, 0, 0), so the electrons' masses may differ from these.", "The gap of these bands, 1.33 eV, is well under HSE06's, 2.99, but HSE06 can overstate the gaps of such compounds, so either may be the nearer.", "The remaining notes are on the crystal's structure and ground state.", "The magnetic order is undecided, since the lowest states are too close to rank with confidence."], "on_the_method": {"known_error": "We have no test on magnets or on crystals of molecules or on bands as narrow as its electrons' and holes', whose masses depend strongly on the functional, and whose real carriers often hop as small polarons."}}, "run_times": {"this_property": ["r²SCAN+rVV10 single point with band energies, 6 runs (74 atoms, 60 k-points, spin-polarised): from 56 s (bands at 1 k-point) to 6.1 min (bands at 320 k-points) on 16 vCPUs (Intel Xeon), summing to 18 min.", "BoltzTraP2, band interpolation and Boltzmann transport (74 atoms, 12 bands, 126 irreducible k-points): 4 s on 4 vCPUs (AMD EPYC).", "Together these used 4.9 vCPU-hours."]}}